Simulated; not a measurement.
{"formula": "TlHg2InCl4", "space_group": "P1", "property": "Bader charges", "method": {"name": "r²SCAN+rVV10, with Bader's analysis of the density", "program": "our DFT code", "known_error": "In our tests on over 100 crystals, our DFT code's and VASP's mean charges of an element differed by 0.01 e in the median, and by about 0.3 e at most, in perchlorates, where our DFT code's match a calculation with all the electrons."}, "notes": ["A Bader charge is not an oxidation state: in a salt it's usually smaller, and in an alloy it also counts how the atoms share the space.", "Our own script averages the atoms' charges, and gives any maximum of the density on a bond between two like atoms of a non-metal or metalloid to those atoms.", "The values leave out spin–orbit coupling.", "The remaining notes are on the crystal's structure and ground state.", "Without spin–orbit coupling, the gap in r²SCAN+rVV10 of a halide of Tl or Pb is typically about 10% too narrow."], "caution": "The crystal's structure or ground state is in some doubt; see the notes after the results.", "structure": {"cell": {"a": 5.826, "b": 6.582, "c": 6.97, "alpha": 80.75, "beta": 62.85, "gamma": 86.77}, "sites": [["Tl", "1a", 0, 0, 0], ["Hg", "1a", 0.2279, 0.6839, 0.6491], ["Hg", "1a", 0.7921, 0.8408, 0.5157], ["In", "1a", 0.3658, 0.4283, 0.1439], ["Cl", "1a", 0.3332, 0.207, 0.4576], ["Cl", "1a", 0.4765, 0.7843, 0.0914], ["Cl", "1a", 0.6349, 0.2895, 0.8216], ["Cl", "1a", 0.9334, 0.4401, 0.1862]], "relaxed_in": "r²SCAN+rVV10", "starting_structure": "a calculated one from the Alexandria database"}, "values": {"mean_charges_e": {"Tl": 0.72, "Hg": 0.05, "In": 1.66, "Cl": -0.62}, "mean_basin_volumes_Å3": {"Tl": 30.1, "Hg": 34.2, "In": 16.1, "Cl": 30.0}}, "ground_state": {"method": "r²SCAN+rVV10", "program": "our DFT code", "energy_above_hull_meV_per_atom": 110, "magnetic_order": "none"}, "notes_on_the_results": {"notes": ["The remaining notes are on the crystal's structure and ground state.", "The crystal's relaxation moved far from the starting structure."]}, "run_times": {"this_property": ["Our DFT code, r²SCAN+rVV10 single point with Bader charges (8 atoms, 180 k-points): 16 s on 16 vCPUs (Intel Xeon)."]}}